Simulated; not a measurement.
{"formula": "AlAs", "space_group": "F-43m", "property": "relaxed structure and formation energy", "method": {"name": "r²SCAN", "program": "dft", "known_error": "On compounds other than oxides and halides in our tests, it missed measured formation enthalpies by 0.06 eV per atom and volumes by 1.6% on average. Its competing phases and elements may have used one too. Put on one zero, their energies agreed within 0.13 meV per atom in nine of ten, but about one magnetic run in fifty ended in another state."}, "notes": ["A learned potential took the relaxation's first steps, and DFT finished it. No distortion of lower symmetry was looked for, except any that an order of spins or orbitals brings, so the crystal may be unstable against one.", "The hull is built from a list of measured and predicted phases of these elements, in the same method. Most of those were relaxed by a learned potential and then loosely by DFT, which in a few left the potential's cell as it was.", "The formation energy is relative to fcc Al and black As (not its usual form).", "The list of phases keeps few compounds that are far from stable, so others may well be bound, and the lowest mixture would then be lower.", "The gap in r²SCAN is typically 20 to 30% too narrow, by our tests."], "structure": {"cell": {"a": 5.678}, "sites": [["Al", "4a", 0, 0, 0], ["As", "4c", 0.25, 0.25, 0.25]], "relaxed_in": "r²SCAN", "before_relaxation": {"source": "a measured one from the Crystallography Open Database", "space_group": "F-43m", "cell": {"a": 5.661}, "sites": [["Al", "4a", 0, 0, 0], ["As", "4c", 0.25, 0.25, 0.25]]}}, "values": {"formation_energy_eV_per_atom": -0.626, "energy_above_hull_meV_per_atom": 0, "cohesive_energy_eV_per_atom": 3.86, "band_gap_eV": 1.81, "gap_is_direct": false, "least_direct_gap_eV": 2.63, "density_g_per_cm3": 3.7, "volume_Å3_per_atom": 22.89, "magnetic_order": "none", "dimensions_of_bonding": 3, "is_polar": false, "nearest_neighbours_Å": {"Al–As": 2.46}, "neighbours": {"Al": "4 As at 2.46 Å [AlAs₄ tetrahedron]", "As": "4 Al at 2.46 Å"}, "lowest_mixture_of_other_formulas": [{"formula": "Al", "share_of_atoms": 0.5}, {"formula": "As", "share_of_atoms": 0.5}], "energy_above_that_mixture_meV_per_atom": -626}, "measured": ["Measured at an unlisted temperature: a = 5.661 Å (Leszczynski et al., Crystal Research and Technology 27, 97, 1992; COD 1540257). The relaxed volume is 0.9% larger.", "The measured enthalpy of formation is −0.61 eV per atom, at 298 K, taken here to be of the form with space group F-43m (quoted by Stevanović et al., Physical Review B, 2012).", "The measured cohesive energy is 3.82 eV per atom, with the zero-point energy taken out (quoted by Jana and Śmiga, arXiv:2611.38481, 2026).", "The measured band gap is 2.23 eV, at 4 K, taken here to be of the form with space group F-43m (quoted by Camargo-Martínez and Baquero, arXiv:1206.3780, 2012).", "The measured least direct gap is 3.02 eV, at room temperature (quoted by Perner et al., arXiv:2301.08293, 2023).", "The measured bulk modulus is 74 ± 4 GPa, by x-ray diffraction under pressure (Greene et al., Physical Review Letters, 1994).", "The measured hardness is 5 GPa, a Knoop hardness (quoted by Zhou et al., arXiv:0912.4942, 2009).", "The measured melting point is 2013 K (quoted by Adachi, Properties of Semiconductor Alloys, 2009).", "The measured heat capacity is 21.6 J/(K·mol of atoms), at 300 K (quoted by Adachi, Properties of Semiconductor Alloys, 2009).", "Another published value of the heat capacity is 22.9 J/(K·mol of atoms), at 300 K (quoted by Nath et al., arXiv:1603.06924, 2016).", "The measured linear thermal expansion is 4.28 × 10⁻⁶/K, at 300 K (quoted by Adachi, Properties of Semiconductor Alloys, 2009).", "The measured thermal conductivity of the lattice is 98 W/(m K), at 300 K (quoted by Toher et al., arXiv:1407.7789, 2014).", "The measured highest Raman-active phonon that isn't an LO mode is 361 cm⁻¹, by Raman scattering, on a film (Lin et al., Solid State Communications, 1998).", "The measured static permittivity is 10.06, at 300 K, from the refractive index (Fern and Onton, Journal of Applied Physics, 1971).", "The measured electronic permittivity is 8.16, at 300 K (quoted by Skelton et al., arXiv:2005.00277, 2020).", "The measured elastic constants are C₁₁ = 119.9 GPa, C₁₂ = 57.5 GPa and C₄₄ = 56.6 GPa, by Brillouin scattering, on an epitaxial film (Krieger et al., Applied Physics Letters, 1995).", "A measured enthalpy of formation is usually for about 298 K, and from the elements in their standard states. It includes zero-point motion and the heat that the compound and its elements take up from 0 K, which a calculated formation energy leaves out.", "A measured cohesive energy includes spin–orbit coupling, which usually lowers it, and which matters only with heavier elements. Zero-point motion, which a calculated one leaves out, lowers it too, unless that has been taken out.", "A measured gap includes the effects of vibrations and of spin–orbit coupling, which usually narrow it, and an optical one is lower again by the exciton's binding. Where the gap is indirect, a value that isn't said to be direct or indirect may be the lowest direct gap.", "Measured: band gap 2.16 eV (cubic, indirect).", "Measured: band gap 2.15 eV (300 K).", "Measured: band gap 2.2 eV (298 K).", "Measured: cohesive energy 3.78 eV per atom.", "Measured: density 3.729 g/cm³ (300 K).", "Measured: density 3.732 g/cm³ (sphalerite, 293 K, X-ray density).", "Measured: density 3.76 g/cm³ (zincblende, calculated from lattice parameter).", "Measured: formation enthalpy -116.3 kJ/mol (zincblende, 300 K).", "Measured: formation enthalpy -27.8 kcal/mol, or -0.603 eV/atom (298 K).", "Measured: smallest direct gap 3.02 eV (zincblende, 300 K).", "Measured: smallest direct gap 3.1 eV.", "Measured: smallest direct gap 2.9 eV (300 K).", "Measured: volume 22.67 Å³/atom (diffraction)."], "notes_on_the_results": {"notes": ["Through its 4 As, Al shares corners with 12 Al (Al–As–Al 109°).", "Another structure of this formula, one from the Materials Project in space group P6_3mc, lies 6 meV per atom above the crystal.", "The relaxed crystal is itself among the listed phases, one from the Materials Project, and the Materials Project or the COD lists a sample in its space group.", "No moments survive from a start with parallel spins.", "The band gap is indirect, from Γ to X. The least direct gap lies at Γ."]}, "run_times": {"relaxation_and_ground_state": ["r²SCAN single point, 2 runs (2 atoms): 5 s (6×6×6 k-mesh, spin-polarised) and 5 s (9×9×9 k-mesh) on 4 vCPUs (Intel Xeon).", "r²SCAN relaxation (2 atoms, 6×6×6 k-mesh, 4 steps): 3 s on 4 vCPUs (Intel Xeon).", "r²SCAN single point with band energies, 4 runs (2 atoms, 6×6×6 k-mesh): from 3 s (bands at 12 k-points) to 4 s (bands at 11 k-points) on 4 vCPUs (Intel Xeon), summing to 15 s.", "Together these used 1.9 vCPU-minutes."]}}